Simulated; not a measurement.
{"formula": "Sc2Mg3Zn2", "space_group": "Cmmm", "property": "a calculation that gave no result", "of": {"calculation": "magnetocrystalline anisotropy", "settings": {"functional": "r2SCAN", "self-consistent": false}}, "method": {"name": "magnetocrystalline anisotropy, for the crystal as relaxed in r²SCAN", "program": "dft"}, "caution": "The crystal's structure or ground state is in some doubt; see the notes after the results.", "structure": {"cell": {"a": 4.279, "b": 20.43, "c": 3.298}, "sites": [["Sc", "4i", 0, 0.1691, 0], ["Mg", "2a", 0, 0, 0], ["Mg", "4j", 0, 0.4197, 0.5], ["Zn", "4j", 0, 0.2842, 0.5]], "relaxed_in": "r²SCAN", "starting_structure": "a calculated one from the Alexandria database"}, "ground_state": {"method": "r²SCAN", "program": "dft", "energy_above_hull_meV_per_atom": 39, "magnetic_order": "antiferromagnetic", "kind_of_order_is_decided_in_this_method": false}, "notes_on_the_results": {"notes": ["The anisotropy is not settled, since the spins' response to spin–orbit coupling could not be solved.", "The remaining notes are on the crystal's structure and ground state.", "The magnetic order is undecided, since the lowest states are too close to rank with confidence. DFT often gives a metal weak moments that the real one lacks, so this one's may not be real."]}, "run_times": {"this_calculation": ["r²SCAN single point with force-theorem magnetic anisotropy, stopped by an error (14 atoms, 126 k-points, spin-polarised): 51 s on 16 vCPUs (AMD EPYC)."]}}